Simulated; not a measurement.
{"formula": "Ba5Bi5O13", "space_group": "C2", "property": "orbital make-up of the electronic states", "method": {"name": "r²SCAN, with Löwdin's projections of the states", "program": "our DFT code", "known_error": "In our tests on 61 crystals, our DFT code and VASP agreed within 0.05 eV on a centre and 1 point on a share nine times in ten, but another choice of orbitals often changes a share by 10 to 60% of itself, and typically moves a centre by 0.1 eV, or by 0.3 for an early metal's d and 0.7 for a metal's p."}, "notes": ["Our DFT code projects the states on free atoms' orbitals, made orthogonal by Löwdin's method, and our own script averages over energy, so counts and shares are approximate.", "A shell's centre is the mean energy of the middle 80% of its filled states, over all its element's atoms, and its marks are the means around their 10% and 90% points. Its count includes its share of the bonds, so a formally empty shell has one too.", "What a shell has below the lowest energy that is counted, as in the 2s bands of N, O and F, is left out, so its count can be short.", "Energies are from the valence-band top, and states are counted down to −12 eV, or −17 for Ba 5p and Bi 6s. A shell may have gaps between its marks, so its centre is a mean and needn't be a level. Weight in a distant band can pull a mark far out, and the centre too.", "The shares of the highest filled and the lowest empty state are means over any states that are degenerate with them. Those within 0.3 eV can differ, since a flatter band nearby can outweigh that state.", "The rest of the states lies in shells that aren't named, such as most elements' outer s, or in no orbital, as between the atoms. Most metals' empty p shells aren't projected on, so their neighbours' counts and shares take in part of that weight.", "The empty d shell of Ba is projected on for the shares, and not for the counts.", "The d shell of Ba is wide enough to take in part of the neighbours' states, so its weight in the filled states can be too high.", "These states are calculated without spin–orbit coupling, which would split Ba 5p and Bi 6p."], "caution": "The crystal's structure or ground state is in some doubt; see the notes after the results.", "structure": {"cell": {"a": 11.178, "b": 5.965, "c": 25.752, "beta": 101.39}, "sites": [["Ba", "4c", 0.0749, 0, 0.1492], ["Ba", "4c", 0.0407, 0.5962, 0.6512], ["Ba", "4c", 0.1573, 0.1412, 0.4541], ["Ba", "4c", 0.148, 0.4428, 0.9593], ["Ba", "4c", 0.221, 0.0389, 0.7501], ["Bi", "2a", 0, 0.9656, 0], ["Bi", "2b", 0, 0.6395, 0.5], ["Bi", "4c", 0.1181, 0.0607, 0.3006], ["Bi", "4c", 0.0742, 0.5214, 0.8011], ["Bi", "4c", 0.2267, 0.4703, 0.1059], ["Bi", "4c", 0.1904, 0.1181, 0.6029], ["O", "4c", 0.0004, 0.323, 0.2656], ["O", "4c", 0.0133, 0.813, 0.7442], ["O", "4c", 0.0886, 0.5384, 0.1684], ["O", "4c", 0.0294, 0.1355, 0.6325], ["O", "4c", 0.1612, 0.9429, 0.9547], ["O", "4c", 0.1074, 0.655, 0.4423], ["O", "4c", 0.1223, 0.4063, 0.5426], ["O", "4c", 0.0771, 0.2446, 0.0509], ["O", "4c", 0.1262, 0.9047, 0.539], ["O", "4c", 0.1487, 0.7511, 0.0683], ["O", "4c", 0.2485, 0.3325, 0.3442], ["O", "4c", 0.1336, 0.192, 0.8437], ["O", "4c", 0.2306, 0.0484, 0.2433]], "relaxed_in": "r²SCAN", "starting_structure": "a calculated one from the Alexandria database"}, "values": {"filled_shells": {"Ba 5p": {"electrons_per_atom": 5.9, "centre_eV": -12.32, "lower_mark_eV": -12.6, "upper_mark_eV": -11.8}, "Bi 6s": {"electrons_per_atom": 1.5, "centre_eV": -9.13, "lower_mark_eV": -11.1, "upper_mark_eV": -1.9}, "Bi 6p": {"electrons_per_atom": 1.5, "centre_eV": -4.27, "lower_mark_eV": -5.8, "upper_mark_eV": -1.8}, "O 2p": {"electrons_per_atom": 5.1, "centre_eV": -2.89, "lower_mark_eV": -5.3, "upper_mark_eV": -1.7}}, "shares_within_0.3_eV_of_the_valence_band_top_percent": {"O 2p": 59, "Bi 6p": 17, "Bi 6s": 16, "Ba 5d": 4, "the rest": 4}, "shares_within_0.3_eV_of_the_conduction_band_bottom_percent": {"O 2p": 42, "Bi 6p": 21, "Bi 6s": 19, "Ba 5d": 9, "the rest": 9}, "shares_of_the_highest_filled_state_percent": {"O 2p": 54, "Bi 6p": 19, "Bi 6s": 17, "Ba 5d": 5, "the rest": 5}, "shares_of_the_lowest_empty_state_percent": {"Bi 6p": 32, "O 2p": 25, "Ba 5d": 22, "Bi 6s": 11, "the rest": 10}}, "ground_state": {"method": "r²SCAN", "program": "our DFT code", "energy_above_hull_meV_per_atom": 57, "magnetic_order": "none"}, "notes_on_the_results": {"notes": ["The highest energy at which Ba 5p holds most of the states is −12.01 eV, and the next band begins 0.40 eV above that.", "The remaining notes are on the crystal's structure and ground state.", "The crystal's relaxation moved far from the starting structure.", "The ground state's band edges weren't searched for again with spin–orbit coupling, so its gap with that may be too wide.", "At its size, the gap in r²SCAN is typically 20 to 40% too narrow, by our tests, and can be under half the real one."]}, "run_times": {"this_property": ["Our DFT code, r²SCAN single point with density of states, 2 runs (46 atoms, 6×6×6 k-mesh, 11×11×11 k-mesh for the density of states): 38 to 40 min each on 16 vCPUs (AMD EPYC).", "Of these, the runs added for the analysis of the shells (methods run: r²SCAN) used 10 vCPU-hours.", "Of these, the runs added for the analysis of the band edges (methods run: r²SCAN) used 11 vCPU-hours.", "A calculation may also rest on runs that weren't added for it."]}}